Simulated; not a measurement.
{"formula": "C2H14N2O6P2", "space_group": "P2_1/c", "property": "relaxed structure and formation energy", "method": {"name": "r²SCAN+rVV10", "program": "dft", "known_error": "On molecular and organic crystals with hydrogen in our tests, none with a Hubbard U, it put 14 formation energies 0.1 eV per atom below their measured enthalpies, and made volumes 5% too small, on average. Its competing phases and elements may have used any of our builds. Put on one zero, their energies agreed within 0.13 meV per atom in nine of ten, but about one magnetic run in fifty ended in another state."}, "notes": ["The hull is built from a list of measured and predicted phases of these elements, in the same method. Most of those were relaxed by a learned potential and then loosely by DFT, which in a few left the potential's cell as it was.", "The formation energy leaves out zero-point energy, which matters with so much hydrogen, and in our tests those of compounds rich in N–H bonds lay 0.06 to 0.19 eV per atom below their measured enthalpies.", "The cohesive energy is relative to free atoms, and not to free molecules.", "An organic compound can lie far above the hull and still keep, since its bonds change only over high barriers.", "The groups are judged by their atoms' distances, and leave out bonds to metals.", "A label such as H1 counts that element's sites, in the structure's order.", "The formation energy is relative to graphite, H₂ molecules, black P (measured enthalpies usually start from red P or else from white P, which lies higher), O₂ molecules and N₂ molecules.", "Our list of phases has no other structure of this formula, so none was compared.", "In a crystal of molecules, the gap in r²SCAN+rVV10 was typically 35 to 45% narrower than by G₀W₀ in our tests."], "structure": {"cell": {"a": 4.62, "b": 15.582, "c": 6.37, "beta": 102.94}, "sites": [["C", "4e", 0.0344, 0.0254, 0.1043], ["H", "4e", 0.0597, 0.1536, 0.1954], ["H", "4e", 0.1253, 0.5106, 0.2979], ["H", "4e", 0.1675, 0.134, 0.9614], ["H", "4e", 0.1991, 0.6323, 0.533], ["H", "4e", 0.2575, 0.0116, 0.198], ["H", "4e", 0.1895, 0.6476, 0.0272], ["H", "4e", 0.4416, 0.7547, 0.8627], ["P", "4e", 0.4164, 0.1746, 0.5997], ["O", "4e", 0.1059, 0.1888, 0.4647], ["O", "4e", 0.3995, 0.6248, 0.0426], ["O", "4e", 0.4375, 0.1307, 0.8137], ["N", "4e", 0.0149, 0.1183, 0.0537]], "relaxed_in": "r²SCAN+rVV10", "before_relaxation": {"source": "a measured one from the Crystallography Open Database", "space_group": "P2_1/c", "cell": {"a": 4.701, "b": 16.204, "c": 6.37, "beta": 102.07}, "sites": [["C", "4e", 0.0301, 0.0237, 0.1046], ["H", "4e", 0.057, 0.1413, 0.187], ["H", "4e", 0.099, 0.5099, 0.309], ["H", "4e", 0.147, 0.1263, 0.99], ["H", "4e", 0.166, 0.6265, 0.516], ["H", "4e", 0.216, 0.0127, 0.188], ["H", "4e", 0.244, 0.6384, 0.02], ["H", "4e", 0.482, 0.7431, 0.87], ["P", "4e", 0.4088, 0.1706, 0.6083], ["O", "4e", 0.104, 0.1776, 0.4804], ["O", "4e", 0.4098, 0.6248, 0.0355], ["O", "4e", 0.4471, 0.132, 0.8256], ["N", "4e", 0.0157, 0.1135, 0.0605]]}}, "values": {"formation_energy_eV_per_atom": -0.911, "energy_above_hull_meV_per_atom": 87, "cohesive_energy_eV_per_atom": 4.06, "band_gap_eV": 6.66, "gap_is_direct": true, "least_direct_gap_eV": 6.66, "density_g_per_cm3": 1.67, "volume_Å3_per_atom": 8.6, "magnetic_order": "none", "covalent_groups_of_non_metals_per_formula_unit": {"C2H10N2": 1, "H2PO3": 2}, "dimensions_of_bonding": 0, "is_polar": false, "nearest_neighbours_Å": {"H–O": 1.02, "H–N": 1.04, "C–H": 1.09, "H–P": 1.4, "P–O": 1.51}, "neighbours": {"C": "2 H at 1.09 Å (109° apart), 1 N at 1.48 Å and 1 C at 1.52 Å (N–C–C 109°)", "H1": "1 N at 1.04 Å, facing 1 O at 1.77 Å (N–H···O 165°)", "H2 and H5": "1 C at 1.09 Å", "H3 and H4": "1 N at 1.04 Å, facing 1 O at 1.72 to 1.74 Å (N–H···O 165 to 167°)", "H6": "1 O at 1.02 Å, facing 1 O at 1.52 Å (O–H···O 171°)", "H7": "1 P at 1.40 Å", "P": "1 H at 1.40 Å and 3 O (2 at 1.51 and 1 at 1.58 Å)", "O1 and O3": "1 P at 1.51 Å", "O2": "1 H at 1.02 Å and 1 P at 1.58 Å", "N": "3 H at 1.04 Å and 1 C at 1.48 Å"}, "lowest_mixture_of_other_formulas": [{"formula": "(NH4)4P4O12", "space_group": "Cmce", "share_of_atoms": 0.692, "formation_energy_eV_per_atom": -1.334, "structure_is_from": "the Materials Project"}, {"formula": "CH4", "space_group": "I-43m", "share_of_atoms": 0.288, "formation_energy_eV_per_atom": -0.258, "structure_is_from": "the Materials Project"}, {"formula": "C", "share_of_atoms": 0.019}], "energy_above_that_mixture_meV_per_atom": 87}, "measured": ["Measured at an unlisted temperature: a = 4.701 Å, b = 16.204 Å, c = 6.370 Å and β = 102.07° (Fleck et al., Zeitschrift für Kristallographie - New Crystal Structures 215, 109, 2000; COD 8101213). The relaxed volume is 5.8% smaller. In the measured cell, the relaxed fractional coordinates put every atom but H within 0.21 Å of its measured place, and every H within 0.31 Å. A measured place of H is often rough, above all where it was found with X-rays, which hardly see H and put it too near the atom that it is bonded to.", "Measured: volume 9.12 Å³/atom (293 K, diffraction)."], "notes_on_the_results": {"notes": ["DFT reaches this structure both by itself and after a learned potential has taken the relaxation's first steps. No distortion of lower symmetry was looked for, except any that an order of spins or orbitals brings, so the crystal may be unstable against one.", "Its volume ends 6% smaller than in the measured structure from which it began. The calculation leaves out thermal and zero-point expansion.", "The strongest bonds, judged by their lengths, form separate C₂H₁₀N₂ and H₂PO₃ groups, and the shortest contact between those is H–O at 1.52 Å. That joins two of one kind of part, and not parts of different kinds. Between atoms other than H it is O–O at 2.53 Å.", "The relaxed crystal is itself among the listed phases, and the Materials Project or the COD lists a sample in its space group.", "No moments survive from a start with parallel spins.", "The band gap is direct, at Γ."]}, "run_times": {"relaxation_and_ground_state": ["The learned potential PET-MAD, first guess at the structure, which DFT may not use (52 atoms): 20 s on 4 vCPUs (Intel Xeon).", "r²SCAN+rVV10 single point, 2 runs (52 atoms, 20 k-points, spin-polarised): 17 to 20 s each on 16 vCPUs (Intel Xeon).", "r²SCAN+rVV10 relaxation, 3 runs (52 atoms): from 23 s (12 k-points, 13 steps) to 44 s (20 k-points, 12 steps) on 16 vCPUs (Intel Xeon), summing to 95 s.", "r²SCAN+rVV10 single point with band energies, 2 runs (52 atoms, 20 k-points): 14 s (bands at 19 k-points) and 18 s (bands at 64 k-points) on 16 vCPUs (Intel Xeon).", "Together these used 45 vCPU-minutes."]}}